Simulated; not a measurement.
{"formula": "Sc4TiGa5", "space_group": "P4/mmm", "property": "relaxed structure and formation energy", "method": {"name": "r²SCAN", "program": "dft", "known_error": "On alloys and other crystals with few anions or none in our tests, it missed measured formation enthalpies by 0.05 eV per atom and volumes by 1.5% on average. Its competing phases and elements may have used any of our builds. Put on one zero, their energies agreed within 0.13 meV per atom in nine of ten, but about one magnetic run in fifty ended in another state."}, "notes": ["A learned potential took the relaxation's first steps, and DFT finished it. No distortion of lower symmetry was looked for, except any that an order of spins or orbitals brings, so the crystal may be unstable against one.", "The hull is built from a list of measured and predicted phases of these elements, in the same method. Most of those were relaxed by a learned potential and then loosely by DFT, which in a few left the potential's cell as it was.", "In our tests the cohesive energies of 22 transition metals missed by 0.4 eV per atom on average, and a compound carries its elements' errors in proportion.", "The states at the Fermi level are averaged over about 0.1 eV.", "A label such as Sc1 counts that element's sites, in the structure's order.", "The formation energy is relative to hcp Sc (ferromagnetic in r²SCAN, unlike the real metal; the moments lower that metal by about 40 meV per Sc atom), ω-Ti (lower in r²SCAN than its usual form) and α-Ga.", "Our list of phases has no other structure of this formula, so none was compared.", "r²SCAN can give a metal moments that are too large, or that the real one lacks, and can choose the wrong order."], "caution": "Some of these results are doubtful; see the notes after them.", "values": {"formation_energy_eV_per_atom": -0.585, "energy_above_hull_meV_per_atom": 67, "cohesive_energy_eV_per_atom": 4.08, "band_gap_eV": 0.0, "states_at_fermi_level_per_eV_per_atom": 0.35, "unenhanced_sommerfeld_coefficient_mJ_per_K2_per_mol_of_atoms": 0.82, "density_g_per_cm3": 5.29, "volume_Å3_per_atom": 18.09, "magnetic_order": "antiferromagnetic", "kind_of_order_is_decided_in_this_method": false, "net_moment_μB_per_formula_unit": 0.0, "dimensions_of_bonding": 3, "is_polar": false, "nearest_neighbours_Å": {"Ti–Ga": 2.75, "Sc–Ga": 2.89}, "neighbours": {"Sc1": "8 Ga (4 at 2.89 and 4 at 2.90 Å), 1 Ti at 3.05 Å and 5 Sc (1 at 3.31 and 4 at 3.36 Å)", "Sc2": "8 Ga (4 at 2.89 and 4 at 2.90 Å) and 6 Sc (1 at 3.31, 1 at 3.32 and 4 at 3.36 Å)", "Ti": "8 Ga at 2.75 Å, 2 Sc at 3.05 Å and 4 Ti at 3.36 Å", "Ga1": "8 Sc at 2.90 Å and 6 Ga (2 at 3.31 and 4 at 3.36 Å)", "Ga2": "4 Ti at 2.75 Å, 6 Ga (1 at 2.77, 1 at 3.31 and 4 at 3.36 Å) and 4 Sc at 2.90 Å", "Ga3": "8 Sc at 2.89 Å and 6 Ga (2 at 3.31 and 4 at 3.36 Å)"}, "lowest_mixture_of_other_formulas": [{"formula": "ScGa", "space_group": "Cmcm", "share_of_atoms": 0.8, "formation_energy_eV_per_atom": -0.683, "structure_is_from": "the Materials Project"}, {"formula": "TiGa", "space_group": "P4/mmm", "share_of_atoms": 0.2, "formation_energy_eV_per_atom": -0.527, "structure_is_from": "the Materials Project"}], "energy_above_that_mixture_meV_per_atom": 67}, "structure": {"cell": {"a": 3.36, "c": 16.018}, "sites": [["Sc", "2g", 0, 0, 0.1901], ["Sc", "2g", 0, 0, 0.3965], ["Ti", "1a", 0, 0, 0], ["Ga", "1d", 0.5, 0.5, 0.5], ["Ga", "2h", 0.5, 0.5, 0.0864], ["Ga", "2h", 0.5, 0.5, 0.2933]], "relaxed_in": "r²SCAN", "before_relaxation": {"source": "a calculated one from the Alexandria database", "space_group": "P4/mmm", "cell": {"a": 3.373, "c": 16.124}, "sites": [["Sc", "2g", 0, 0, 0.1903], ["Sc", "2g", 0, 0, 0.3964], ["Ti", "1a", 0, 0, 0], ["Ga", "1d", 0.5, 0.5, 0.5], ["Ga", "2h", 0.5, 0.5, 0.0869], ["Ga", "2h", 0.5, 0.5, 0.2932]]}}, "notes_on_the_results": {"notes": ["In a separate calculation of its elastic constants at 0 K, a strain lowered the structure's energy, so it came out mechanically unstable. These values are for it undistorted.", "The magnetic order is undecided, since the lowest states are too close to rank with confidence."]}, "run_times": {"relaxation_and_ground_state": ["The learned potential PET-MAD, first guess at the structure, which DFT may not use (10 atoms): 13 s on 4 vCPUs (AMD EPYC).", "r²SCAN single point, 4 runs (10 atoms): from 7 s (256 k-points, light settings) to 34 s (484 k-points, spin-polarised) on 4 vCPUs (AMD EPYC), summing to 70 s.", "r²SCAN single point, 11 runs (spin-polarised): from 11 s (10 atoms, 512 k-points, light settings) to 2.0 min (40 atoms, 242 k-points) on 16 vCPUs (AMD EPYC), summing to 6.6 min.", "r²SCAN relaxation (10 atoms, 256 k-points, spin-polarised, 4 steps): 18 s on 16 vCPUs (AMD EPYC).", "r²SCAN single point (20 atoms, 128 k-points, spin-polarised, light settings): 43 s on 16 vCPUs (AMD EPYC).", "r²SCAN single point with band energies (20 atoms, 484 k-points, bands at 108 k-points, spin-polarised): 57 s on 16 vCPUs (AMD EPYC).", "Together these used 2.4 vCPU-hours."]}}